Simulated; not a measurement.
{"formula": "CsKMnBr4", "space_group": "P2_1/m", "property": "band gap and magnetic moments under pressure", "method": {"name": "r²SCAN+U+rVV10 (U = 1.7 eV on Mn), from cells of slightly less and more volume with the shape and atoms relaxed, at 0 K", "program": "dft", "known_error": "In our tests of r²SCAN on nine mostly stiff crystals without moments, the gap's dE/d ln V was on average 1.0 eV from the measured one and its dE/dP 7 meV per GPa, though a soft crystal's error per GPa can be many times that, and those tests say nothing of a magnet's slopes."}, "notes": ["The remaining notes are on the crystal's structure and ground state.", "In our tests on five chlorides and bromides, the gap in r²SCAN with a U was up to 1.5 eV too narrow.", "r²SCAN+U+rVV10 can choose the wrong magnetic order, or give one to a crystal that really has none."], "caution": "Some of these results are doubtful; see the notes after them.", "structure": {"cell": {"a": 6.941, "b": 7.545, "c": 10.192, "beta": 111.55}, "sites": [["Cs", "2e", 0.2053, 0.25, 0.4182], ["K", "2e", 0.3012, 0.25, 0.9624], ["Mn", "2e", 0.6956, 0.25, 0.7976], ["Br", "2e", 0.9042, 0.25, 0.6453], ["Br", "2e", 0.8954, 0.25, 0.0571], ["Br", "4f", 0.543, 0.0104, 0.2543]], "relaxed_in": "r²SCAN+U+rVV10 (U = 1.7 eV on Mn)", "starting_structure": "a calculated one from the Alexandria database"}, "values": {"gap_slope_with_pressure_meV_per_GPa": null, "gap_slope_with_log_volume_eV": null, "least_direct_gap_slope_with_log_volume_eV": null, "log_moment_slope_with_log_volume": null, "hydrostatic_bulk_modulus_GPa": null}, "ground_state": {"method": "r²SCAN+U+rVV10", "program": "dft", "energy_above_hull_meV_per_atom": 43, "band_gap_eV": 4.12, "magnetic_order": "antiferromagnetic"}, "notes_on_the_results": {"notes": ["Under pressure the cell's shape doesn't follow smoothly, so the numbers that follow may be far off, and don't count as results. With 2% less and more volume (steps of 0.02 in ln V), and the shape and atoms relaxed, in the same magnetic order, the pressure changes by +0.18 and −0.11 GPa, which is a bulk modulus of 7.1 GPa. Each 1% of volume changes a by 1.15%, b by 0.10% and c by −0.59%, and the angles too. The r²SCAN+U+rVV10 gap changes by −9 meV when squeezed and by +8 meV when stretched, so dE/d ln V is 0.43 eV and dE/dP is −60.0 meV per GPa. The gap stays direct, so the least direct gap has nearly the same slope. The integral of the spin density's size, which is 0.72 μB per atom, changes by −0.02% when squeezed and by +0.01% when stretched, so d ln m/d ln V is 0.01.", "In this method a strain lowers the structure's energy, so it is mechanically unstable, and these results are for it with its symmetry kept."]}, "run_times": {"this_property": ["r²SCAN+U+rVV10 relaxation in a fixed cell, 9 runs (14 atoms, 80 k-points, spin-polarised): from 52 s (3 steps) to 91 s (5 steps) on 16 vCPUs (Intel Xeon), summing to 11 min.", "r²SCAN+U+rVV10 single point with band energies, 3 runs (14 atoms, 80 k-points, spin-polarised): from 33 s to 45 s (both of those: bands at 28 k-points) on 16 vCPUs (Intel Xeon), summing to 1.9 min.", "Together these used 3.5 vCPU-hours."]}}